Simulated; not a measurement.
{"formula": "WMoSe4", "space_group": "P-6m2", "property": "refractive index and optical absorption", "method": {"name": "r²SCAN with spin–orbit coupling, by independent particles, with the shift that would give HSE06's gap without the coupling, and without excitons, local fields or phonons", "program": "dft", "known_error": "In our tests it missed 15 measured gaps of compounds of Tl, Pb or Bi by 0.4 eV on average, mostly too low, and eight refractive indices were 4% too high."}, "notes": ["Each transition is smeared by 0.1 eV, which limits how well an onset is placed.", "Local fields would lower the index and the absorption most for light polarised perpendicular to its layers. In our tests on four layered semiconductors, that index less the one within the layers was 0.2 to 0.6 too high, so a large birefringence may be half the real one, and a small one many times too small or of the wrong sign.", "The onsets share the error of HSE06's gap. In our tests on 150 semiconductors to which it gave 1 to 4 eV, HSE06 missed the measured gap by 0.3 eV on average, and was up to about 1 eV too narrow in ionic ones."], "caution": "Some of these results are doubtful; see the notes after them.", "values": {"refractive_index_at_long_wavelengths": 3.53, "electronic_permittivity": 12.5, "refractive_index_at_589_nm": 4.28, "refractive_index_at_589_nm_by_polarisation": {"across c": 4.69, "along c": 3.34}, "birefringence_at_long_wavelengths": 0.725, "birefringence_at_589_nm": 1.345, "abbe_number": null, "onset_of_direct_absorption_at_1_per_μm_eV": 1.69, "onset_above_band_gap_eV": 0.34, "onset_of_direct_absorption_at_10_per_μm_eV": 2.1, "direct_absorption_at_589_nm_per_μm": 10, "efficiency_of_an_ideal_solar_cell_0.5_μm_thick_by_direct_absorption_percent": 22.7}, "structure": {"cell": {"a": 3.302, "c": 13.122}, "sites": [["W", "1a", 0, 0, 0], ["Mo", "1d", "1/3", "2/3", 0.5], ["Se", "2g", 0, 0, 0.3736], ["Se", "2h", "1/3", "2/3", 0.1269]], "relaxed_in": "r²SCAN+rVV10", "starting_structure": "a calculated one from the Alexandria database"}, "ground_state": {"method": "r²SCAN+rVV10", "program": "dft", "energy_above_hull_meV_per_atom": 1, "magnetic_order": "none"}, "notes_on_the_results": {"notes": ["Every transition is moved up by 0.32 eV, which without the coupling would make the least direct gap 1.67 eV, as in HSE06. The coupling narrows r²SCAN's least direct gap by 0.24 eV, to 1.11 eV, which the shift makes 1.43 eV. It narrows r²SCAN's band gap by 0.07 eV, and the same change turns the 1.42 eV in HSE06 into 1.35 eV.", "Some polarisation reaches 1 per μm at 1.68 eV, and at 2.37 eV all of them do, a spread of 0.69 eV. By axis, it is first reached at 1.68 eV across c and 2.37 eV along c.", "Up to 8 eV, the mean ε₂, smoothed, has peaks of 16 at 3.3 eV and 14 at 5.2 eV.", "Light of 589 nm lies above the direct gap, so the index there is the real part of a complex one, which we haven't tested and which can change fast with the wavelength. The mean index rises by 0.3950 from 656 to 486 nm, for an Abbe number of 8.3, which doesn't count, since the crystal absorbs at or near those wavelengths.", "Sunlight (AM1.5G) offers 34.7 mA/cm² above the band gap of 1.35 eV, of which a film 500 nm thick on a mirror, with no reflection at its front, absorbs 23.6 by direct transitions. With only the radiative loss of a perfect absorber with that gap, a film's efficiency would be 22.7%.", "Without the coupling, by the same functional and shift, absorption would reach 1 per μm at 1.81 eV, which is 0.39 eV above its band gap of 1.42 eV; the spread between polarisations would be 0.77 eV; at 589 nm the absorption would be 13 per μm and the index 4.30; a film's efficiency would be 20.9%.", "The remaining notes are on the crystal's structure and ground state.", "At its size, the gap in r²SCAN+rVV10 is typically 20 to 40% too narrow, by our tests, and can be under half the real one."]}, "run_times": {"this_property": ["r²SCAN single point, 2 runs (6 atoms): 7 s (98 k-points) and 10 s (363 k-points) on 4 vCPUs (AMD EPYC).", "r²SCAN single point with band energies, 2 runs (6 atoms, 98 k-points): 7 s (bands at 70 k-points) and 16 s (bands at 18 k-points) on 4 vCPUs.", "HSE06 single point with band energies (6 atoms, 128 k-points, bands at 3 k-points): 20 s on 16 vCPUs (AMD EPYC).", "r²SCAN+SOC single point with band energies (6 atoms, 98 k-points, with a search for the band edges over many further k-points): 7 s on 16 vCPUs (AMD EPYC).", "r²SCAN+SOC single point with independent-particle optics (6 atoms, 300 k-points, 37,500-point k-mesh for the optics, 70 empty bands): 16 min on 32 vCPUs (AMD EPYC).", "r²SCAN single point with independent-particle optics (6 atoms, 300 k-points, 37,500-point k-mesh for the optics, 35 empty bands): 4.0 min on 16 vCPUs (AMD EPYC).", "r²SCAN single point with independent-particle optics (6 atoms, 243 k-points, 35 empty bands): 2.1 min on 4 vCPUs (AMD EPYC).", "Together these used 10 vCPU-hours."]}}